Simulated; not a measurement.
{"formula": "Ba2YMoO6", "space_group": "P-1", "property": "surface energy and band edges", "of": {"face": "(0 1 0)", "terminations": ["BaO2, with O at 0.15 Å beneath it as cut", "Y, with BaO2 at 1.24 Å beneath it as cut"]}, "method": {"name": "r²SCAN+U (U = 2.7 eV on Mo) on a slab", "program": "dft"}, "notes": ["Those differ slightly, which adds to the error of any difference between the runs, and can by itself fail a check.", "The cut breaks 19.6 Ba–O (2.87 to 3.11 Å) and 9.8 Y–O (2.23 to 2.25 Å) bonds per nm², for the two new faces together.", "The slab's two sides differ, so its energy and stress are their means, and any pair of numbers is in the order of the terminations.", "With a U, the d or f electrons at a face may have several states, and no other was sought.", "The slab is bare and stoichiometric. A learned potential (PET-OMat) chose its cut.", "The remaining notes are on the crystal's structure and ground state.", "The crystal's structure is within 0.1 Å of space group C2/m.", "The gap in r²SCAN+U may be too narrow, but a U on Mo or W can also open a gap in a crystal that is really a metal.", "r²SCAN+U can choose the wrong magnetic order, or give one to a crystal that really has none.", "A U can give moments to a compound with one d electron that really has none, as it does the metal SrVO₃, and VO₂, whose ions really pair.", "With a U, an order of the d orbitals can distort a crystal far more than it really does."], "caution": "Some of these results are doubtful; see the notes after them.", "structure": {"cell": {"a": 5.915, "b": 5.927, "c": 5.932, "alpha": 119.29, "beta": 119.25, "gamma": 91.13}, "sites": [["Ba", "2i", 0.249, 0.7485, 0.4977], ["Y", "1a", 0, 0, 0], ["Mo", "1e", 0.5, 0.5, 0], ["O", "2i", 0.2407, 0.7157, 0.9993], ["O", "2i", 0.2648, 0.2647, 0.5247], ["O", "2i", 0.2897, 0.2469, 0.9955]], "relaxed_in": "r²SCAN+U (U = 2.7 eV on Mo)", "starting_structure": "a calculated one from the Materials Cloud three-dimensional crystals database, as copied in the data set Massive Atomic Diversity", "slab": {"atoms": 120, "thickness_A": 29.2, "surface_cell": {"a": 5.93, "b": 10.32, "gamma": 90.8}}}, "values": {"mean_surface_energy_J_per_m2": null, "ionisation_energy_eV": null, "electron_affinity_eV": null}, "ground_state": {"method": "r²SCAN+U", "program": "dft", "energy_above_hull_meV_per_atom": 0, "magnetic_order": "antiferromagnetic"}, "notes_on_the_results": {"notes": ["As cut, the slab has an electric field inside, from a polar cut or from charge that passes between its sides, and it wasn't relaxed. Another termination of this face needn't have one. Such a field tilts a slab's levels, and makes its energy depend on its thickness. So its figures are unreliable, and none is given as a value.", "The remaining notes are on the crystal's structure and ground state.", "The crystal's relaxation began in space group Fm-3m with 10 atoms in the primitive cell, and didn't keep that symmetry.", "Against the structure on which the magnetic orders were first compared, the lowest one's relaxation strains the crystal by up to 1.5% and shifts atoms by up to 0.20 Å."], "on_the_method": {"known_error": "None applies, since it gives no value."}}, "run_times": {"this_property": ["The learned potential PET-OMat, first guess at the structure, which DFT may not use (40 atoms): 16 s on 4 vCPUs (AMD EPYC).", "The learned potential PET-OMat, screening and relaxations of candidate slabs, 5 runs: from 8 s (at most 96 atoms) to 13 min (at most 200 atoms, 11 faces) on 16 vCPUs (AMD EPYC), summing to 21 min.", "r²SCAN+U single point, 8 runs (spin-polarised, cell with vacuum): from 9.4 min (200 atoms, 9 k-points) to 63 min (120 atoms, 60 k-points) on 32 vCPUs, summing to 2.5 h.", "r²SCAN+U single point, 8 runs (spin-polarised): from 42 s (40 atoms, 60 k-points) to 6.3 min (120 atoms, 9 k-points, cell with vacuum) on 16 vCPUs (AMD EPYC), summing to 25 min.", "r²SCAN+U relaxation in a fixed cell, 6 runs (spin-polarised): from 3.7 min (40 atoms, 72 k-points, 6 steps) to 21 min (80 atoms, 12 k-points, cell with vacuum, 14 steps) on 16 vCPUs (AMD EPYC), summing to 58 min.", "r²SCAN+U relaxation in a fixed cell, 4 runs (spin-polarised, cell with vacuum): from 8.9 min (200 atoms, 4 k-points, 7 steps) to 23 min (80 atoms, 28 k-points, 9 steps) on 32 vCPUs (AMD EPYC), summing to 57 min.", "r²SCAN+U single point with band energies, 2 runs (200 atoms, bands at 14 k-points, spin-polarised, cell with vacuum): 15 min (9 k-points) and 19 min (10 k-points) on 32 vCPUs (AMD EPYC).", "r²SCAN+U single point with band energies, 2 runs (40 atoms, bands at 1 k-point, spin-polarised): 17 s (12 k-points) and 42 s (40 k-points) on 16 vCPUs (AMD EPYC).", "HSE06 single point with band energies (40 atoms, 12 k-points, bands at 3 k-points, spin-polarised): 2.0 min on 32 vCPUs (AMD EPYC).", "PBEsol+U single point, 2 runs (40 atoms, 6 k-points, spin-polarised): 23 s each on 4 vCPUs (AMD EPYC).", "PBEsol+U search for the lowest filling of the orbitals (40 atoms, 6 k-points, spin-polarised, light settings): 8.2 min on 4 vCPUs (AMD EPYC).", "HSE06 single point with band energies (40 atoms, 12 k-points, bands at 3 k-points, spin-polarised): 11 min on 32 vCPUs (AMD EPYC).", "HSE06 single point (120 atoms, 4 k-points, spin-polarised, cell with vacuum): 11 h on 32 vCPUs (Intel Xeon).", "r²SCAN+U relaxation in a fixed cell (80 atoms, 12 k-points, spin-polarised, cell with vacuum, 13 steps): 2.8 h on 16 vCPUs (AMD EPYC).", "HSE06 single point, with its SCF unconverged, 2 runs (120 atoms, 3 k-points, spin-polarised, cell with vacuum): 67 min to 2.9 h each on 32 vCPUs (Intel Xeon).", "Together these used 677 vCPU-hours.", "These runs were for 5 cuts of its faces together."]}}